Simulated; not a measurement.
{"formula": "MnB2", "space_group": "P6/mmm", "property": "sound speeds, the Debye temperature, and rough estimates of the thermal conductivity", "method": {"name": "Christoffel's equation for sound, starting from the crystal as relaxed in rVV10", "program": "VASP 6.6.1", "run_in": "rVV10", "by_quantity": ["Debye temperature, longitudinal speed of sound, transverse speed of sound: rVV10, from the elastic constants"], "in_general": "The elastic constants, from strained cells in the ground state's own method, give the speeds and the Debye temperature. Cahill's model gives the conductivity of a glass, and Slack's formula a rough one for the crystal, with no scattering calculated and the anharmonicity guessed from Poisson's ratio. In our test on 51 measured crystals, with r²SCAN's elastic constants, Slack's was typically off by a factor of 2.6, either way. The ground state's own program gives the stresses. Our own scripts fit the elastic constants to them, and apply the published formulas."}, "values": {"longitudinal_sound_speed_of_a_polycrystal_in_km/s": 9.08, "shear_sound_speed_of_a_polycrystal_in_km/s": 5.42, "Debye_mean_of_the_sound_speeds_in_km/s": 5.93, "highest_sound_speed_in_any_direction_in_km/s": 10.11, "lowest_sound_speed_in_any_direction_in_km/s": 4.89, "acoustic_impedance_of_a_polycrystal_in_MRayl": 50.1, "Debye_temperature_from_the_elastic_constants_in_K": 895, "least_lattice_thermal_conductivity_at_300_K_by_Cahill's_model_in_W/(m_K)": 1.82, "lattice_thermal_conductivity_at_300_K_by_Slack's_formula_in_W/(m_K)": null}, "structure": {"cell": {"a": 2.995, "c": 2.964}, "sites": [["Mn", "1a", 0, 0, 0], ["B", "2d", "1/3", "2/3", 0.5]], "relaxed_in": "rVV10", "starting_structure": "a measured one from the Crystallography Open Database"}, "notes_on_the_results": {"notes": ["Sound, from the elastic constants by VASP's rVV10: in a polycrystal 9.08 km/s lengthwise and 5.42 in shear, from a bulk modulus of 239 GPa, a shear modulus of 162 GPa and a density of 5.52 g/cm³. Its acoustic impedance is 50.1 MRayl.", "The three waves' speeds in km/s are 10.11, 6.31 and 4.89 along a; 7.67, 4.89 and 4.89 along c. Over all directions they range from 4.89 to 10.11.", "Debye temperature: 895 K, from a mean speed of 5.93 km/s, which is over the single crystal's directions and weights the slowest waves most.", "Cahill's model gives 1.82 W/(m K) at 300 K for the conductivity that its lattice would have as a glass, which is roughly the least that it could have.", "In rVV10 it is a metal, whose electrons carry and scatter heat, so Slack's estimate is left out."]}, "run_times": {"this_calculation": ["The learned potential PET-OMat, finite-difference Hessian to precondition DFT's relaxation, 5 runs (6 atoms): 1 to 8 s each on 4 vCPUs (Intel Xeon), summing to 18 s.", "VASP, rVV10 relaxation in a fixed cell for the elastic constants, 5 runs (6 atoms, 6,348 k-points, spin-polarised): from 2.4 min (1 step) to 37 min (3 steps) on 16 vCPUs (AMD EPYC), summing to 68 min.", "Together these used 18 vCPU-hours."]}}